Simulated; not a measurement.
{"formula": "Ba2Mg3GaSn4", "space_group": "P-4m2", "property": "plasma frequency and Fermi velocity", "method": {"name": "r²SCAN", "program": "The DFT code and BoltzTraP2 26.3.1", "known_error": "In our tests on 28 metals, its plasma frequencies missed the measured ones by 13% in the median and were mostly too high, most of all in the magnets Fe and FeSn, at 1.7 and 2.6 times the measured."}, "notes": ["BoltzTraP2 interpolated the bands from 3200 irreducible k-points. The sums over the Fermi surface are at 300 K, without spin–orbit coupling. The plasma frequency is Drude's, unscreened. All electrons are taken to have one mean free path λ, which isn't calculated. Correlations that make electrons heavier are left out."], "structure": {"cell": {"a": 4.944, "c": 11.789}, "sites": [["Ba", "2g", 0, 0.5, 0.2473], ["Mg", "1a", 0, 0, 0], ["Mg", "2g", 0, 0.5, 0.6321], ["Ga", "1b", 0.5, 0.5, 0], ["Sn", "1c", 0.5, 0.5, 0.5], ["Sn", "1d", 0, 0, 0.5], ["Sn", "2g", 0, 0.5, 0.8718]], "relaxed_in": "r²SCAN", "starting_structure": "a calculated one from the Alexandria database"}, "values": {"plasma_frequency_eV": 3.83, "rms_fermi_velocity_1e5_m_per_s": 8.13, "resistivity_times_mean_free_path_1e-16_ohm_m2": 33.1, "lowest_plasma_frequency_eV": 0.5, "highest_plasma_frequency_eV": 4.68, "resistivity_times_mean_free_path_along_best_axis_1e-16_ohm_m2": 22.4, "resistivity_times_mean_free_path_along_worst_axis_1e-16_ohm_m2": 801}, "ground_state": {"method": "r²SCAN", "program": "dft", "energy_above_hull_meV_per_atom": 41, "magnetic_order": "none"}, "notes_on_the_results": {"notes": ["The plasma frequency is 4.68 eV in the ab plane and 0.50 along c, with a root mean square of 3.83. On their own k-mesh, these sums have 0.25 states per eV and atom at the Fermi level.", "The resistivity times λ is 22.4 × 10⁻¹⁶ Ω m² in the ab plane and 801 along c, with a harmonic mean of 33.1."]}, "run_times": {"this_property": ["r²SCAN single point with band energies (10 atoms, 192 k-points, bands at 40 k-points): 25 s on 4 vCPUs (AMD EPYC).", "r²SCAN single point with band energies, 11 runs (10 atoms, 192 k-points): from 12 s (bands at 84 k-points) to 89 s (bands at 1,600 k-points) on 16 vCPUs (AMD EPYC), summing to 6.7 min.", "BoltzTraP2, band interpolation and Boltzmann transport, 5 runs (10 atoms, 5 bands): from 4 s (40 irreducible k-points) to 12 s (1,176 irreducible k-points) on 4 vCPUs (Intel Xeon), summing to 35 s.", "BoltzTraP2, band interpolation and Boltzmann transport (10 atoms, 5 bands, 3,200 irreducible k-points): 77 s on 32 vCPUs (AMD EPYC).", "Together these used 2.5 vCPU-hours."]}}